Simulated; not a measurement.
{"formula": "Rb2AgSnBr5", "space_group": "Cmc2_1", "property": "refractive index and optical absorption", "method": {"name": "r²SCAN+rVV10 by independent particles, moved to HSE06's gap, without excitons, local fields, phonons or spin–orbit coupling", "program": "dft", "known_error": "In our tests on 54 crystals with direct gaps over 1.2 eV, it missed the refractive index measured below the gap by 3% on average, while Abbe numbers were about a quarter too high, and absorption near the edge was often only half the measured."}, "notes": ["The onsets share the error of HSE06's gap. In our tests on 80 compounds of Cu or Ag, HSE06 missed the measured gap by 0.35 eV on average, and was usually too narrow.", "Coordinates of k are in the reciprocal axes of the conventional cell.", "The remaining notes are on the crystal's structure and ground state.", "r²SCAN+rVV10 puts Cu's and Ag's filled d levels too high, so such a compound's gap is typically 1 to 2 eV too narrow, and can close."], "caution": "Some of these results are doubtful; see the notes after them.", "structure": {"cell": {"a": 4.485, "b": 19.133, "c": 13.789}, "sites": [["Rb", "4a", 0, 0.1111, 0], ["Rb", "4a", 0, 0.1288, 0.383], ["Ag", "4a", 0, 0.4871, 0.2286], ["Sn", "4a", 0, 0.2053, 0.6833], ["Br", "4a", 0, 0.0516, 0.6391], ["Br", "4a", 0, 0.2882, 0.0391], ["Br", "4a", 0, 0.3059, 0.3294], ["Br", "4a", 0, 0.36, 0.689], ["Br", "4a", 0, 0.4969, 0.9166]], "relaxed_in": "r²SCAN+rVV10", "starting_structure": "a calculated one from the Alexandria database"}, "values": {"refractive_index_at_long_wavelengths": 2.0, "electronic_permittivity": 3.99, "refractive_index_at_589_nm": 2.09, "refractive_index_at_589_nm_by_polarisation": {"along a": 2.09, "along b": 2.13, "along c": 2.04}, "birefringence_at_long_wavelengths": 0.061, "birefringence_at_589_nm": 0.087, "abbe_number": 14, "onset_of_direct_absorption_at_1_per_μm_eV": 3.33, "onset_above_band_gap_eV": 0.28, "onset_of_direct_absorption_at_10_per_μm_eV": 3.86, "direct_absorption_at_589_nm_per_μm": 0, "efficiency_of_an_ideal_solar_cell_0.5_μm_thick_by_direct_absorption_percent": 2.1}, "ground_state": {"method": "r²SCAN+rVV10", "program": "dft", "energy_above_hull_meV_per_atom": 25, "magnetic_order": "none"}, "notes_on_the_results": {"notes": ["Every transition is moved up by 0.55 eV, which makes the least direct gap 3.19 eV, as in HSE06. The band gap in HSE06 is 3.05 eV, and without phonons nothing is absorbed between the two.", "The transition across r²SCAN+rVV10's least direct gap, at the zone-boundary point k = (0, 1, 0), is weak: its Kane energy 2|p|²/m is 0.43 eV, as a mean over polarisations (0.00 along a, 0.00 along b and 1.3 along c). The first transition at that point whose mean Kane energy is 1 eV or more lies 0.65 eV higher.", "Some polarisation reaches 1 per μm at 3.21 eV, and at 3.66 eV all of them do, a spread of 0.45 eV. By axis, it is first reached at 3.66 eV along a, 3.43 eV along b and 3.21 eV along c.", "Up to 10 eV, the mean ε₂, smoothed by 0.1 eV, has peaks of 4.1 at 4.3 eV, 4.1 at 5.6 eV, 3.7 at 6.5 eV and 3.9 at 8.8 eV.", "Sunlight (AM1.5G) offers 1.6 mA/cm² above the band gap of 3.05 eV, of which a film 500 nm thick on a mirror, with no reflection at its front, absorbs 0.8 by direct transitions. With only the radiative loss of a perfect absorber with that gap, a film's efficiency would be 2.1%.", "Spin–orbit coupling, which is left out, narrows the least direct gap by 0.08 eV, and may move the onsets by as much.", "The remaining notes are on the crystal's structure and ground state.", "The crystal's relaxation moved far from the starting structure."]}, "run_times": {"this_property": ["HSE06 single point with band energies (18 atoms, 20 k-points, bands at 5 k-points): 47 s on 32 vCPUs (Intel Xeon).", "r²SCAN+rVV10 single point with independent-particle optics (18 atoms, 40 k-points, 20-point k-mesh for the optics, 188 bands, k·p interpolation between the k-points): 4.1 min on 4 vCPUs (Intel Xeon).", "r²SCAN+rVV10 single point with independent-particle optics (18 atoms, 40 k-points, 1 k-point for the optics, 42 empty bands): 2.5 min on 4 vCPUs (Intel Xeon).", "Together these used 51 vCPU-minutes."]}}